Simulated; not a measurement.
{"formula": "Ba6SrZr(BO3)6", "space_group": "R-3", "property": "point defect", "of": {"defect": "F on O's site", "site": ["O", "18f", 0.0377, 0.8692, 0.1605]}, "method": {"name": "HSE06 supercell at one k-point, with the atoms held where r²SCAN left them after a search in PBEsol, and corrected for its size", "program": "VASP 6.6.1, with our DFT code for the band gap and the permittivities, and pydefect 0.10.1 for the correction"}, "notes": ["Only the nearest neighbours are listed, so longer bonds may be left out.", "The remaining notes are on the crystal's structure and ground state.", "The gap in r²SCAN is typically 20 to 30% too narrow, by our tests."], "caution": "Some of these results are doubtful; see the notes after them.", "values": {"host_band_gap_eV": 5.88, "stable_charges": null, "transition_levels": [{"charges": "+1/-1", "above_valence_band_eV": null, "below_conduction_band_eV": null}]}, "structure": {"cell": {"a": 12.982, "c": 9.627}, "sites": [["Ba", "18f", 0.0371, 0.4678, 0.3092], ["Sr", "3a", 0, 0, 0], ["Zr", "3b", 0, 0, 0.5], ["B", "18f", 0.0596, 0.1925, 0.2433], ["O", "18f", 0.0092, 0.2575, 0.1995], ["O", "18f", 0.0377, 0.8692, 0.1605], ["O", "18f", 0.0423, 0.1517, 0.3822]], "relaxed_in": "r²SCAN", "starting_structure": "a calculated one from the Materials Cloud three-dimensional crystals database, as copied in the data set Massive Atomic Diversity"}, "ground_state": {"method": "r²SCAN", "program": "our DFT code", "energy_above_hull_meV_per_atom": 0, "magnetic_order": "none"}, "notes_on_the_results": {"notes": ["Charges from +1 to −3 were calculated, in a supercell of 64 atoms whose images lie 9.9 Å apart. There, at one mean-value k-point, away from Γ, VASP relaxed 20 defect structures with PBEsol, and then, with r²SCAN, the best at each charge that the defect held. A relaxation stops, often at its first step in the second functional, once it is predicted to gain under 4 meV more in the first or 8 meV in the second, and that gain is counted. One that runs out of steps may have up to 50 meV left. The size correction (after Kumagai and Oba) uses a static permittivity of 11.6 to 12.1 by axis. Of three sites it is on the one that is lowest at a charge of +1, by 0.01 and 0.47 eV in PBEsol. Its other charges were started only there, and on another site its levels may differ.", "VASP then ran HSE06 on five of the defect's structures and on the perfect cell, with the atoms held. Those are the states that were stable in r²SCAN or might become so, and the hybrid hasn't tested any other charge. The valence-band top is the perfect cell's highest level, moved by r²SCAN's step from its k-point to the true top, and the gap of 5.9 eV is HSE06's by our DFT code.", "The study in r²SCAN has these doubts. At a charge of −1, but for the move of the conduction-band bottom to HSE06's, electrons are bound hardly more deeply than in the perfect crystal, if at all, and may lie on the host. So that charge isn't counted. A charge more negative than −1 would be unusual for this defect, and isn't counted. Its last electrons may be trapped on the host's atoms beside it. Whether a charge more negative than +1 is stable isn't known, since that turns on an energy that this method can't give. The hybrid ran only on its structures, so a level beside a charge of −1 and −2 isn't settled here either.", "As the Fermi level rises through the gap, the defect's charge seems to go from +1 to −1, then −2. (+1/−1) isn't settled, and came out 4.44 eV above the valence-band top and 1.44 eV below the conduction-band bottom. It takes more than one electron at once (negative U), and there the charge 0 lies 0.26 eV higher. (−1/−2) isn't settled, and came out 5.51 eV above the valence-band top and 0.37 eV below the conduction-band bottom.", "Counting from the valence-band top, the study from r²SCAN's energies, in the same gap, has (+1/−1) at 4.34 eV; (−1/−2) at 5.43 eV. Not all of that study's levels are settled.", "At a charge of +1, it has 1 B at 1.48 Å, where O had 1 B at 1.37 Å. At a charge of −1, it has 1 Sr at 2.41 Å, 3 Ba at 2.63 to 2.71 Å, 2 B at 2.83 to 2.92 Å and 2 O at 2.91 Å, where O had 1 B at 1.37 Å, 1 Sr at 2.52 Å and 2 Ba at 2.62 to 2.74 Å, and lies 1.0 Å off the site, and one B atom has moved 0.8 Å away from the defect's site. At a charge of −2, with one unpaired electron and 66% of the atoms' spin on one Zr, it has 1 Sr at 2.46 Å, 3 Ba at 2.61 to 2.80 Å, 1 B at 2.88 Å and 3 O at 2.94 Å, where O had 1 B at 1.37 Å, 1 Sr at 2.52 Å and 2 Ba at 2.62 to 2.74 Å (of which 1 B is now 3.25 Å away), and lies 1.0 Å off the site, and one B atom has moved 1.3 Å away from the defect's site.", "At a charge of −2, HSE06 leaves a force of 0.8 eV/Å, net of any in the perfect cell, on an atom, so that state might gain up to some tenths of an eV by relaxing.", "HSE06 often makes so wide a gap too narrow, by a few tenths of an eV or, in the widest, by over 2 eV, so levels may lie further from one edge or both than is given, and one just inside the true gap may be missed."], "on_the_method": {"known_error": "Twenty donors' levels were 0.13 eV from measured ones on average, but the eight deeper than 0.1 eV were 0.3 off and the worst 1.2."}}, "run_times": {"this_property": ["Our DFT code, r²SCAN single point (32 atoms, 3×3×3 k-mesh): 8 s on 4 vCPUs (AMD EPYC).", "Our DFT code, HSE06 single point with band energies (32 atoms, 3×3×3 k-mesh, bands at 2 k-points): 2.4 min on 16 vCPUs (AMD EPYC).", "Our DFT code, r²SCAN single point with band energies (32 atoms, 54 k-points, bands at 4 k-points): 21 s on 4 vCPUs (Intel Xeon 6975P-C).", "Our DFT code, r²SCAN DFPT Γ-point phonons, permittivity and Born charges with their ground state (32 atoms, 3×3×3 k-mesh, further k-points of its own for the field's response): 65 s on 16 vCPUs (AMD EPYC).", "pydefect, finite-size charge corrections, 25 runs: 2 to 3 s each on 4 vCPUs, summing to 56 s.", "Its runs, timed or not, include those on the perfect crystal, and the semilocal search for the defect's structures."]}}